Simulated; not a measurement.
{"formula": "MgPt4Al3", "space_group": "Pmma", "property": "orbital make-up of the electronic states", "method": {"name": "r²SCAN, with Löwdin's projections of the states", "program": "our DFT code", "known_error": "In our tests on 61 crystals, our DFT code and VASP agreed within 0.05 eV on a centre and 1 point on a share nine times in ten, but another choice of orbitals often changes a share by 10 to 60% of itself, and typically moves a centre by 0.1 eV, or by 0.3 for an early metal's d and 0.7 for a metal's p."}, "notes": ["Our DFT code projects the states on free atoms' orbitals, made orthogonal by Löwdin's method, and our own script averages over energy, so counts and shares are approximate.", "A shell's centre is the mean energy of the middle 80% of its filled states, over all its element's atoms, and its marks are the means around their 10% and 90% points. Its count includes its share of the bonds, so a formally empty shell has one too.", "Energies are from the Fermi level, and states are counted down to −12 eV, or −17 for Al 3p. A shell may have gaps between its marks, so its centre is a mean and needn't be a level. Weight in a distant band can pull a mark far out, and the centre too.", "Densities of states are of both spins, and are converged to about 5%, except beside narrow peaks and in dips. Those at the Fermi level are averaged over about 0.1 eV, so beside a steep edge they take in its tail.", "The rest of the states lies in shells that aren't named, such as most elements' outer s, or in no orbital, as between the atoms. Most metals' empty p shells aren't projected on, so their neighbours' counts and shares take in part of that weight.", "These states are calculated without spin–orbit coupling, which would split Pt 5d."], "structure": {"cell": {"a": 8.998, "b": 5.695, "c": 4.557}, "sites": [["Mg", "2a", 0, 0, 0], ["Pt", "4h", 0, 0.2547, 0.5], ["Pt", "4k", 0.25, 0.2555, 0.07], ["Al", "2b", 0, 0.5, 0], ["Al", "2e", 0.25, 0, 0.5616], ["Al", "2f", 0.25, 0.5, 0.5694]], "relaxed_in": "r²SCAN", "starting_structure": "a calculated one from the Alexandria database"}, "values": {"filled_shells": {"Pt 5d": {"electrons_per_atom": 9.1, "centre_eV": -4.3, "lower_mark_eV": -6.5, "upper_mark_eV": -2.3}, "Al 3p": {"electrons_per_atom": 2.3, "centre_eV": -5.0, "lower_mark_eV": -8.7, "upper_mark_eV": -1.1}}, "states_at_the_fermi_level_per_eV_per_atom": 0.25, "mean_states_per_eV_per_atom_in_ranges_from_the_fermi_level": {"−1.5 to 0 eV": 0.28, "−0.3 to 0 eV": 0.24, "0 to 0.3 eV": 0.27, "0 to 1.5 eV": 0.3}, "shares_at_the_fermi_level_percent": {"Pt 5d": 40, "Al 3p": 36, "the rest": 24}, "states_at_the_fermi_level_per_eV_per_atom_of_its_element": {"Pt 5d": 0.19, "Al 3p": 0.24}}, "ground_state": {"method": "r²SCAN", "program": "our DFT code", "energy_above_hull_meV_per_atom": 66, "magnetic_order": "none"}, "notes_on_the_results": {"notes": ["Within 1.5 eV of the Fermi level the density of states, per eV and atom and averaged over about 0.1 eV, is highest (0.42) at the lower end of that range. Within 1.5 eV of the Fermi level it is lowest (0.22) at −0.65 eV."]}, "run_times": {"this_property": ["Our DFT code, r²SCAN single point with density of states (16 atoms, 192 k-points, 1,440-point k-mesh for the density of states): 40 s on 16 vCPUs (AMD EPYC)."]}}